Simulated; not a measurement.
{"step": "O–H → bare O + H on a nearby anion", "site": "a dangling bond on O, backed by three Hf", "place": "1.8 Å into the amorphous HfO₂ from interface 1, monolayer WS₂ under amorphous HfO₂", "stack": "amorphous HfO₂ on monolayer WS₂", "series": ["the step X–H → bare X + H on a nearby anion (X is the site's own atom), at the dangling bonds in a stack of amorphous HfO₂ on monolayer WS₂", "X–H → bare X + H on a nearby anion (X is the site's own atom), at the dangling bond that H191 leaves in a stack of amorphous HfO₂ on monolayer MoS₂, and in stacks of the same bonding, by the sheet's metal"], "model": "The clean cell has 198 atoms and is 12.7 × 11.0 Å in the plane. It repeats 6 Å of monolayer WS₂ and 13 Å of amorphous HfO₂, with no vacuum. The periodic stack alternates unstrained monolayer WS₂ with amorphous HfO₂, whose outermost O atoms are 11 Å apart, across van der Waals gaps. One S atom has a weak bond of 2.9 Å to an exposed Hf. The oxide's faces have 2.9 hydroxyl groups per nm². The oxide was melted and quenched alone, between flat walls, on the learned potential NEP89, and then annealed on the learned potential PET-MAD, while a restraint kept the film from polarising along the normal. This one was chosen from 8 that r²SCAN+rVV10 relaxed, by their energies, gaps, built-in fields and odd coordinations. It was made with Mo, of which W then replaced all. r²SCAN+rVV10 aged it by keeping whichever of 294 local disturbances lowered it without ordering the glass further, and relaxed its atoms and its period. It is one model of many possible local structures.", "method": "Plane-wave PAW DFT in our DFT code, with waves that fade out about a cutoff of 510 eV and end at 561, the one k-point (¼, ¼, ¼) and 0.01 eV of Gaussian smearing. A model of springs sketched routes for this step, with its possible partners and the sides from which they meet. A learned potential followed those, and proposed 4 routes. The meta-GGA r²SCAN took a single point at each one's top, and relaxed the ends of the lowest 2, with all atoms free in a fixed lattice. It ran a climbing-image nudged elastic band of five inner images on 1 of them. The screened hybrid HSE06 then relaxed that route's ends and band again. The values in the double range-separated hybrid HISS are single points on HSE06's structures. The values in the GGA RPBE are single points on r²SCAN's structures. In this stack r²SCAN has rVV10 and HSE06 has D3(BJ), and the others have no dispersion. The periodic images of each stage's fitted dipole are removed by this study's own model of layered dielectrics. In the model that corrects for periodic images, the sheet has its bulk crystal's permittivities over one layer's spacing, and a further 0.6 Å of vacuum, with smoothed edges, parts it from the insulator on each side. That width was fitted to the far atoms' potentials in 58 charged states of such stacks with glasses, and in five with h-BN. Every functional's start, top and end were solved with a search for lower electronic states. This is one step at one site of one model, and another mechanism can be lower. The energies have no vibrations, tunnelling or temperature.", "known_errors": "Against 10 measured activation energies of H₂'s reaction with dangling bonds and of the H's loss, with zero-point terms, HSE06 was 0.35 eV off on average (16% of their size). That missed our marks, but beat predicting no change between like cases. The others' mean misses were: HISS 0.36 eV (17%), r²SCAN 0.39 eV (18%). At the Si and Ge of a channel, its barriers counted from H₂ in the gas were on average 0.33 eV too low (21%), and its energies to free an H atom 0.48 eV too high (18%). Some of the measured barriers count from H₂ dissolved in the oxide, which could move that first error by 0.1 eV (6%) either way. Those are all in Si, SiGe, SiC or SiO₂, and no other material's, passivant's or step's energy was checked. In 162 cases drawn at random, a wider search from another seed found a top over 0.1 eV lower in r²SCAN for 11, by up to 1.05 eV (65% of its barrier). In 124 cases, VASP's r²SCAN barrier on the same structures differed by 0.01 eV on average (0.9%).", "conventions": "The reaction energy is the end's less the start's. Each is this route's own local minimum, with the reactants or the products side by side, and their lowest form can lie well under it. Atoms keep their numbers in the clean stack, but for added ones and the site's own H, which follow those, and z runs across the layers. Each near atom is given in one periodic image, so a bond may cross the cell's edge. An IAO charge is an atom's charge in our DFT code's intrinsic atomic orbitals.", "bonds_in_HSE06": {"broken": ["O155–H199"], "formed": ["O99–H199"]}, "barrier_eV": {"HSE06": 0.68, "HISS": 0.72, "r²SCAN": 0.69, "RPBE": 0.78}, "reverse_barrier_eV": {"HSE06": 1.11, "HISS": 1.21, "r²SCAN": 1.12, "RPBE": 1.18}, "reaction_energy_eV": {"HSE06": -0.43, "HISS": -0.49, "r²SCAN": -0.44, "RPBE": -0.4}, "agreement_of_the_functionals": {"spread_of_the_barrier": "0.10 eV, or 15% of HSE06's barrier", "all_give_the_reaction_energy_one_sign": true}, "paths": {"HSE06": {"distance_along_it_angstrom": [0.0, 0.87, 1.8, 2.73, 3.4, 4.02, 4.51], "uncorrected_energy_eV": [0.0, 0.02, 0.16, 0.69, -0.01, -0.36, -0.43], "lengths_angstrom": {"O99–H199": [2.82, 2.74, 2.13, 1.23, 0.97, 0.99, 1.0], "O155–H199": [0.97, 0.97, 0.97, 1.23, 2.04, 2.58, 2.72]}}, "r²SCAN": {"distance_along_it_angstrom": [0.0, 0.89, 1.76, 2.72, 3.42, 4.14, 4.88], "uncorrected_energy_eV": [0.0, 0.03, 0.17, 0.69, 0.0, -0.36, -0.43], "lengths_angstrom": {"O99–H199": [2.8, 2.67, 2.15, 1.24, 0.98, 1.0, 1.0], "O155–H199": [0.97, 0.97, 0.98, 1.24, 2.08, 2.64, 2.72]}}}, "hydrogen's_vibrations_in_r²SCAN": {"moving_atoms_with_all_others_held": ["H199"], "harmonic_modes_per_cm": {"start": [697, 805, 3533], "top": ["1190i", 1110, 1669], "end": [800, 1200, 2880]}, "zero_point_energy_to_add_eV": {"barrier": {"H": -0.14, "D": -0.099}, "reverse_barrier": {"H": -0.13, "D": -0.092}, "reaction_energy": {"H": -0.01, "D": -0.007}}}, "rates": {"about": "Estimates as (kT/h) exp(−barrier/kT), with any zero-point term above, and with no entropy or tunnelling. They are for atoms that already lie as at that end, so the supply of a reactant isn't in them. A barrier under 0.15 eV has none, nor has a path with no top between its ends, or an end that is held or that lies over a dip. The isotope ratio is from the harmonic partition functions of the modes above. An error of 0.1 eV is a factor of 18 at 125 °C, and of 6 at 400 °C.", "forward at 125 °C": {"log10_per_second": {"HSE06": 6.1, "HISS": 5.6, "r²SCAN": 6.0, "RPBE": 4.8}, "spread_in_decades": 1.3, "rate_over_that_with_D_for_every_moving_H": 3.7}, "forward at 400 °C": {"log10_per_second": {"HSE06": 9.1, "HISS": 8.8, "r²SCAN": 9.0, "RPBE": 8.4}, "spread_in_decades": 0.7, "rate_over_that_with_D_for_every_moving_H": 2.4}, "reverse at 125 °C": {"log10_per_second": {"HSE06": 0.5, "HISS": -0.8, "r²SCAN": 0.4, "RPBE": -0.4}, "spread_in_decades": 1.3, "rate_over_that_with_D_for_every_moving_H": 3.2}, "reverse at 400 °C": {"log10_per_second": {"HSE06": 5.8, "HISS": 5.1, "r²SCAN": 5.7, "RPBE": 5.3}, "spread_in_decades": 0.7, "rate_over_that_with_D_for_every_moving_H": 2.1}}, "electrons_in_HSE06": {"gap of monolayer WS₂, eV": 2.07, "start": {"iao_charges": {"H199": 0.37, "O155": -0.85, "O99": -0.75}}, "top": {"iao_charges": {"H199": 0.38, "O155": -0.86, "O99": -0.79}}, "end": {"iao_charges": {"H199": 0.36, "O155": -0.88, "O99": -0.79}}}, "ends_in_HSE06": {"start": [{"atom": "H199", "bonds_angstrom": {"O155": 0.967}}, {"atom": "O155", "bonds_angstrom": {"H199": 0.967, "Hf59": 2.422, "Hf70": 2.427, "Hf53": 2.492}, "bond_angles_degrees": [96.0, 97.6, 103.9, 109.9, 111.2, 132.7]}, {"atom": "O99", "bonds_angstrom": {"Hf74": 1.97, "Hf59": 1.977}, "bond_angles_degrees": [133.3]}], "end": [{"atom": "H199", "bonds_angstrom": {"O99": 0.997}}, {"atom": "O155", "bonds_angstrom": {"Hf59": 2.128, "Hf70": 2.166, "Hf53": 2.335}, "bond_angles_degrees": [99.3, 116.0, 133.7]}, {"atom": "O99", "bonds_angstrom": {"H199": 0.997, "Hf74": 2.131, "Hf59": 2.178}, "bond_angles_degrees": [101.3, 102.3, 128.8]}]}, "near_atoms_in_HSE06_angstrom": {"start": {"H199": [-1.43, -0.49, -0.66], "O99": [0.56, 1.11, 0.53], "O155": [-1.5, -1.08, 0.1], "Hf59": [-0.83, 0.51, 1.8], "O128": [1.61, -1.32, -0.47], "Hf70": [0.28, -2.7, -0.25], "O132": [0.66, -0.7, 2.78], "Hf74": [2.34, 1.93, 0.76], "O167": [-1.34, 2.53, 1.63], "S33": [-1.2, 0.25, -3.2], "O120": [-2.96, 0.48, 1.76], "O143": [2.8, 0.36, 2.08], "Hf75": [3.28, -1.04, 0.53], "O126": [0.02, -3.18, 1.64], "H193": [0.83, 3.54, -0.85], "O113": [-0.18, 1.45, 3.57], "O139": [3.83, 0.87, -0.19], "O162": [1.7, 3.62, -0.45], "O180": [-1.89, -1.26, 3.23], "O144": [1.76, 2.65, 2.65], "O137": [-1.3, -4.09, -0.45], "Hf53": [-3.86, -1.3, 0.86], "O157": [-2.95, -3.22, 1.45]}, "top, those over 0.1 Å from the start": {"H199": [0.0, 0.0, 0.0], "O99": [0.55, 1.01, 0.44], "O155": [-0.82, -0.9, 0.19], "Hf59": [-0.93, 0.38, 1.87], "O128": [1.78, -1.41, -0.56], "O167": [-1.38, 2.42, 1.65], "S33": [-1.17, 0.36, -3.2], "O120": [-3.0, 0.31, 1.74], "Hf53": [-4.06, -1.37, 0.91]}, "end, those over 0.1 Å from the start": {"H199": [0.85, 0.22, -0.09], "O99": [0.57, 1.06, 0.35], "O155": [-1.47, -1.13, 0.36], "Hf59": [-0.94, 0.37, 1.77], "O128": [1.52, -1.21, -0.37], "Hf70": [0.09, -2.56, -0.14], "Hf74": [2.45, 1.97, 0.74], "O167": [-1.3, 2.45, 1.57], "S33": [-1.18, 0.38, -3.19], "Hf53": [-3.74, -1.34, 0.86]}}, "run_times": ["r²SCAN relaxation in our DFT code (198 atoms): 143 s on 16 vCPUs (AMD EPYC).", "r²SCAN single point with a search for lower states in our DFT code, 4 runs (198 atoms): 217 to 834 s each on 16 vCPUs (AMD EPYC, Intel Xeon).", "sketches of the reaction's routes from a model of springs: 5 s on 2 vCPUs (AMD EPYC).", "searches for saddles and their ends with a learned potential, and not DFT (198 atoms): 6 s on one shared H100.", "r²SCAN single point in our DFT code, 4 runs (198 atoms): 60 to 104 s each on 16 vCPUs (AMD EPYC, AMD EPYC 9755, Intel Xeon).", "r²SCAN relaxation of a reaction's end in our DFT code, 4 runs (198 atoms): 215 to 462 s each on 16 vCPUs (AMD EPYC, Intel Xeon).", "r²SCAN elastic band in our DFT code (198 atoms): 3,203 s on 16 vCPUs (Intel Xeon).", "HSE06 relaxation in our DFT code (198 atoms): 1,190 s on 16 vCPUs (AMD EPYC).", "HSE06 single point with a search for lower states in our DFT code (198 atoms): 57 s on one H200.", "HSE06 relaxation of a reaction's end in our DFT code, 2 runs (198 atoms): 792 to 1,238 s each on 16 vCPUs (Intel Xeon).", "HSE06 elastic band in our DFT code (198 atoms): 4,205 s on 32 vCPUs (Intel Xeon).", "HSE06 single point with a search for lower states in our DFT code, 3 runs (198 atoms): 53 to 55 s each on one H100.", "HISS single point with a search for lower states in our DFT code, 4 runs (198 atoms): 74 to 91 s each on one H100.", "RPBE single point with a search for lower states in our DFT code, 4 runs (198 atoms): 121 to 381 s each on 16 vCPUs (AMD EPYC, Intel Xeon).", "r²SCAN displacements of hydrogen in our DFT code, 3 runs (198 atoms): 204 to 429 s each on 16 vCPUs (AMD EPYC, Intel Xeon)."]}